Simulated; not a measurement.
{"material": "amorphous Ga₀.₉Y₀.₁O₀.₉₁N₀.₃₉ on monolayer WSe₂", "family": "amorphous insulators on monolayer channels", "design": {"channel": "WSe2", "host": "Ga", "guest": "Y", "share": 0.1, "nitrogen": 0.3}, "what": "one periodic stack of amorphous Ga₀.₉Y₀.₁O₀.₉₁N₀.₃₉ and monolayer WSe₂, with two interfaces", "formula": "Ga58W12Y6H8N26O61Se24", "method": "A stack is periodic, with one perfect trigonal prismatic sheet of 12 formula units between the two faces of a film of the insulator. The film was melted and quenched alone by the learned potential PET-MAD, with every mass set to 25 u, and four hydrogens on each face, which extra anions balance (two H₂O in an oxide). Restraints kept it within 21 Å, the anions apart, and each hydrogen on an anion near its face. That potential, with D3's dispersion, laid the sheet on the film and set the stack's height. Then r²SCAN+rVV10 relaxed its atoms for up to about eight steps at Γ, and r²SCAN at one other k-point lined up the sheet and the film's middle by the potentials at their atoms. The insulator's edges are medians over 6 cells of the glass alone, which PET-MAD quenched and r²SCAN relaxed. They are from PBE0 with 1/ε∞ of exact exchange, in one snapshot of PET-MAD's zero-point and 300 K vibrations. The sheet is cut from the 2H crystal, as r²SCAN+rVV10 relaxes that. Its edges are the free sheet's in HSE06, each moved as spin–orbit coupling moves r²SCAN's. The code is our DFT code, but for the crystal, the spin–orbit shifts and the glass's ε∞, which are VASP's.", "check_against_measurements": {"summary": "This method failed its check, against 20 barriers for holes by photoemission on MoS₂ and WS₂ of one or more layers. A change of insulator was 1.31 eV off (root mean square), where 0.5 was allowed and predicting no change gives 1.28. The values were 1.0 eV off, and the worst, one each of TiO₂ and ZnO, 2.5 eV. Three changes of channel on silica were 0.95 eV off, against 0.57. Six conduction edges by internal photoemission were from 0.4 eV too low to 1.4 eV too high. These figures are from before hydrogen was tethered to the anions in the melt. The channel's gap, which the barrier for electrons subtracts, is unchecked, as are the density, the permittivity and the bonds.", "properties": {}}, "caveats": ["The barriers rest on the dipoles of the film's faces, which the potential and the assumed amount of hydrogen set, and the standard errors leave that out. The potential feels no long-range field, and nothing keeps a film unpolarised. So a stack's barriers are for the film's middle, between faces whose own can differ by 2 eV. An insulator that is grown on a sheet may meet it quite differently, and its screening of the sheet's gap isn't included.", "A stack has a gap if r²SCAN gives it over 0.3 eV at its one k-point. The others are averaged in, and the mean is unsound if they are the majority.", "By our own rule, a cell is partly crystallised if its cations' strongest Bragg peak is over half a perfect crystal's. Glassy ones have 0.15 to 0.4 of it, and some lie between.", "The hybrid's gaps of these glasses can miss those of real films by about 2 eV either way. Silica's is 9.9 eV against a measured 8.9 (Afanas'ev and Stesmans, 2000).", "The quick quench leaves defects in some films, such as molecules of water, or silicon with under four anions."], "this_stack": {"electron_barrier_ev": -0.115, "hole_barrier_ev": 1.871, "r2scan_gap_at_one_k_point_ev": 1.695}, "mean_of_all_stacks": {"electron_barrier_ev": -0.266, "hole_barrier_ev": 2.03, "percent_with_a_gap": 93.75}, "partly_crystallised": false, "strongest_bragg_peak_of_the_cations": 0.213, "closest_pair_across_without_hydrogen": {"atoms": "Se–Ga", "angstrom": 2.77}, "hydrogens_on_no_anion": 0, "oxygens_with_two_or_more_hydrogens": 0, "quench_ps": 15.6, "structure_from_learned_potential": {"lattice_angstrom": [[11.424, 0.0, 0.0], [-5.712, 9.894, 0.0], [0.0, 0.0, 26.231]], "sites_fractional": [["W", 0.1602, 0.7161, 0.0508], ["Se", 0.8258, 0.3821, 0.9874], ["Se", 0.8272, 0.3836, 0.1148], ["W", 0.3263, 0.0508, 0.052], ["Se", 0.9943, 0.7171, 0.9883], ["Se", 0.994, 0.7163, 0.1148], ["W", 0.1595, 0.2173, 0.0518], ["Se", 0.826, 0.8833, 0.9886], ["Se", 0.8271, 0.8828, 0.1157], ["W", 0.3259, 0.5513, 0.0505], ["Se", 0.9922, 0.2146, 0.9888], ["Se", 0.9928, 0.2168, 0.1152], ["W", 0.4931, 0.8829, 0.0511], ["Se", 0.1588, 0.5489, 0.987], ["Se", 0.1595, 0.5499, 0.1143], ["W", 0.4925, 0.3843, 0.052], ["Se", 0.1604, 0.0516, 0.9884], ["Se", 0.1591, 0.0502, 0.1152], ["W", 0.6599, 0.7176, 0.0522], ["Se", 0.3266, 0.3833, 0.9878], ["Se", 0.3253, 0.3863, 0.1139], ["W", 0.8264, 0.049, 0.0523], ["Se", 0.4945, 0.7174, 0.9877], ["Se", 0.4913, 0.7165, 0.1146], ["W", 0.6607, 0.2169, 0.0516], ["Se", 0.3276, 0.8855, 0.9878], ["Se", 0.3257, 0.8823, 0.1143], ["W", 0.8275, 0.5494, 0.0511], ["Se", 0.493, 0.2189, 0.9894], ["Se", 0.4942, 0.217, 0.1149], ["W", 0.9933, 0.8836, 0.0515], ["Se", 0.6593, 0.5511, 0.9892], ["Se", 0.6617, 0.5498, 0.1147], ["W", 0.9926, 0.3829, 0.0511], ["Se", 0.6615, 0.0499, 0.9887], ["Se", 0.6583, 0.0485, 0.1148], ["Ga", 0.7677, 0.223, 0.4521], ["Ga", 0.9816, 0.373, 0.5878], ["N", 0.4692, 0.7539, 0.7596], ["O", 0.8183, 0.7051, 0.2962], ["N", 0.9548, 0.3014, 0.4434], ["O", 0.3517, 0.5869, 0.5155], ["Ga", 0.0143, 0.7347, 0.8824], ["Ga", 0.4328, 0.0179, 0.6774], ["Ga", 0.7124, 0.7843, 0.324], ["O", 0.3965, 0.1655, 0.8368], ["Ga", 0.4885, 0.9846, 0.3833], ["Y", 0.4665, 0.9984, 0.5088], ["N", 0.0401, 0.614, 0.8451], ["Ga", 0.7641, 0.5205, 0.2984], ["O", 0.1992, 0.7816, 0.7516], ["O", 0.5302, 0.177, 0.6359], ["Ga", 0.6635, 0.6521, 0.4693], ["Ga", 0.8323, 0.7826, 0.772], ["Ga", 0.0036, 0.1446, 0.6186], ["Ga", 0.4301, 0.2271, 0.5931], ["Ga", 0.08, 0.9868, 0.8235], ["O", 0.4611, 0.3926, 0.6243], ["Ga", 0.1736, 0.8062, 0.4317], ["O", 0.0717, 0.4431, 0.3392], ["Y", 0.2534, 0.1033, 0.3849], ["Ga", 0.3256, 0.438, 0.4665], ["N", 0.0411, 0.6204, 0.4059], ["O", 0.5478, 0.6576, 0.8667], ["Y", 0.1676, 0.1446, 0.2516], ["Y", 0.6222, 0.9978, 0.278], ["Ga", 0.3171, 0.5543, 0.7348], ["N", 0.3046, 0.0623, 0.5585], ["Ga", 0.7822, 0.0363, 0.5466], ["N", 0.1985, 0.2436, 0.4762], ["O", 0.1133, 0.9446, 0.4534], ["N", 0.6227, 0.0483, 0.4343], ["Y", 0.8592, 0.5262, 0.7507], ["Ga", 0.7083, 0.3172, 0.6551], ["O", 0.7328, 0.6058, 0.7926], ["O", 0.8421, 0.724, 0.8864], ["Ga", 0.4978, 0.2254, 0.3088], ["Ga", 0.3657, 0.1416, 0.7675], ["O", 0.9207, 0.5165, 0.2879], ["O", 0.2775, 0.7942, 0.483], ["N", 0.24, 0.8992, 0.6652], ["O", 0.3301, 0.8065, 0.581], ["Ga", 0.3511, 0.9908, 0.8671], ["O", 0.7044, 0.3254, 0.803], ["Ga", 0.851, 0.548, 0.4214], ["O", 0.3123, 0.9437, 0.3946], ["O", 0.9682, 0.1499, 0.7381], ["N", 0.4806, 0.0742, 0.7465], ["O", 0.8288, 0.1437, 0.3166], ["Ga", 0.4451, 0.7018, 0.8297], ["Ga", 0.0008, 0.3203, 0.7179], ["Ga", 0.5501, 0.4728, 0.3772], ["O", 0.8349, 0.6976, 0.443], ["O", 0.0093, 0.3044, 0.6482], ["O", 0.8515, 0.9624, 0.5983], ["Ga", 0.1685, 0.1968, 0.7188], ["Ga", 0.5797, 0.7485, 0.708], ["O", 0.3428, 0.2592, 0.2084], ["N", 0.1557, 0.9151, 0.8684], ["Ga", 0.0709, 0.6119, 0.3304], ["O", 0.6939, 0.1786, 0.5213], ["O", 0.2768, 0.6198, 0.6771], ["O", 0.1296, 0.1289, 0.6531], ["O", 0.4215, 0.9591, 0.2378], ["O", 0.955, 0.9992, 0.2784], ["Ga", 0.5009, 0.8418, 0.6124], ["Ga", 0.2123, 0.7266, 0.8158], ["O", 0.4864, 0.5574, 0.7192], ["O", 0.742, 0.391, 0.4635], ["O", 0.9524, 0.7579, 0.7342], ["N", 0.5882, 0.9109, 0.5483], ["Ga", 0.4568, 0.6829, 0.3921], ["O", 0.6741, 0.4285, 0.6975], ["N", 0.8334, 0.4132, 0.5995], ["O", 0.2534, 0.5743, 0.8104], ["O", 0.0576, 0.8943, 0.3571], ["O", 0.311, 0.4792, 0.2843], ["Ga", 0.8296, 0.0129, 0.7726], ["O", 0.5219, 0.5642, 0.2162], ["Ga", 0.2644, 0.9167, 0.2748], ["N", 0.2753, 0.5085, 0.4076], ["Ga", 0.2358, 0.1078, 0.5003], ["N", 0.8962, 0.9294, 0.8201], ["O", 0.5858, 0.7439, 0.6367], ["O", 0.9906, 0.4344, 0.7647], ["Ga", 0.9395, 0.0817, 0.3372], ["Ga", 0.6739, 0.1886, 0.7592], ["O", 0.0382, 0.7595, 0.5768], ["Ga", 0.2031, 0.8938, 0.5949], ["N", 0.6225, 0.8078, 0.2672], ["Ga", 0.5336, 0.3315, 0.4742], ["O", 0.3095, 0.091, 0.3012], ["O", 0.0858, 0.2939, 0.2394], ["Ga", 0.9457, 0.8716, 0.4133], ["Ga", 0.9241, 0.6121, 0.6145], ["Ga", 0.0575, 0.459, 0.8306], ["N", 0.6146, 0.3744, 0.2671], ["O", 0.687, 0.0437, 0.7866], ["N", 0.009, 0.3088, 0.8704], ["O", 0.0775, 0.5197, 0.5471], ["N", 0.955, 0.2061, 0.557], ["Ga", 0.6605, 0.5895, 0.8573], ["O", 0.7567, 0.8557, 0.7284], ["Ga", 0.4777, 0.6319, 0.2796], ["O", 0.7247, 0.4869, 0.3687], ["O", 0.1179, 0.9119, 0.2419], ["Ga", 0.9857, 0.857, 0.2905], ["O", 0.6096, 0.4295, 0.8875], ["O", 0.5507, 0.1066, 0.3292], ["Ga", 0.7464, 0.7791, 0.6009], ["O", 0.3721, 0.2686, 0.7232], ["O", 0.2102, 0.7547, 0.3033], ["Ga", 0.2178, 0.4055, 0.3431], ["N", 0.5674, 0.3511, 0.5448], ["N", 0.5511, 0.62, 0.347], ["N", 0.5854, 0.7602, 0.4475], ["Ga", 0.0815, 0.4672, 0.4161], ["Ga", 0.7298, 0.3467, 0.5411], ["N", 0.1722, 0.0498, 0.7606], ["Ga", 0.1282, 0.8905, 0.7229], ["O", 0.4388, 0.2946, 0.3619], ["O", 0.134, 0.2101, 0.3421], ["N", 0.5153, 0.4743, 0.4495], ["Ga", 0.0152, 0.2095, 0.4876], ["Ga", 0.5018, 0.3944, 0.2236], ["Ga", 0.5084, 0.4215, 0.6944], ["Ga", 0.7135, 0.9438, 0.4304], ["Ga", 0.6004, 0.5133, 0.58], ["O", 0.7882, 0.2678, 0.705], ["O", 0.7647, 0.6288, 0.619], ["O", 0.1897, 0.3691, 0.7324], ["O", 0.4859, 0.8357, 0.3561], ["Ga", 0.5284, 0.7387, 0.5172], ["N", 0.3888, 0.8552, 0.8407], ["Ga", 0.1865, 0.7072, 0.685], ["O", 0.5325, 0.9359, 0.6699], ["N", 0.644, 0.6705, 0.5412], ["O", 1.0, 0.5966, 0.6748], ["O", 0.8517, 0.0217, 0.4813], ["N", 0.8278, 0.9238, 0.3789], ["Y", 0.9218, 0.3204, 0.2711], ["Ga", 0.5811, 0.282, 0.8545], ["O", 0.7359, 0.1863, 0.2275], ["Ga", 0.2389, 0.6608, 0.5347], ["Ga", 0.487, 0.9215, 0.7756], ["O", 0.4027, 0.1558, 0.4606], ["O", 0.5431, 0.1192, 0.8916], ["H", 0.6819, 0.2178, 0.2107], ["H", 0.1733, 0.3782, 0.2434], ["H", 0.6115, 0.6417, 0.2112], ["H", 0.3969, 0.9204, 0.2039], ["H", 0.6012, 0.0816, 0.8862], ["H", 0.8546, 0.8105, 0.8711], ["H", 0.9883, 0.2273, 0.8485], ["H", 0.0859, 0.323, 0.8937]]}, "structure_after_r2scan": {"lattice_angstrom": [[11.424, 0.0, 0.0], [-5.712, 9.894, 0.0], [0.0, 0.0, 26.231]], "sites_fractional": [["W", 0.1634, 0.7334, 0.0498], ["Se", 0.8284, 0.3991, 0.9857], ["Se", 0.8296, 0.4011, 0.1139], ["W", 0.3287, 0.0689, 0.0513], ["Se", 0.9971, 0.7337, 0.987], ["Se", 0.9961, 0.7333, 0.1133], ["W", 0.1627, 0.2354, 0.0514], ["Se", 0.8287, 0.9013, 0.987], ["Se", 0.8303, 0.9004, 0.1154], ["W", 0.3293, 0.5686, 0.0499], ["Se", 0.9952, 0.2321, 0.9877], ["Se", 0.9953, 0.2352, 0.1148], ["W", 0.4959, 0.9006, 0.0502], ["Se", 0.1623, 0.5662, 0.9857], ["Se", 0.1623, 0.5674, 0.1138], ["W", 0.4949, 0.402, 0.0514], ["Se", 0.163, 0.0699, 0.9873], ["Se", 0.1607, 0.0674, 0.1149], ["W", 0.663, 0.7356, 0.0512], ["Se", 0.3292, 0.4009, 0.9867], ["Se", 0.3281, 0.4039, 0.1142], ["W", 0.8298, 0.0665, 0.0517], ["Se", 0.4972, 0.7351, 0.9864], ["Se", 0.4949, 0.7347, 0.1144], ["W", 0.6628, 0.2344, 0.0503], ["Se", 0.3302, 0.9034, 0.9868], ["Se", 0.3283, 0.8999, 0.1136], ["W", 0.8289, 0.566, 0.0496], ["Se", 0.4947, 0.2366, 0.988], ["Se", 0.4976, 0.2351, 0.1146], ["W", 0.9957, 0.9016, 0.0504], ["Se", 0.6605, 0.5684, 0.9877], ["Se", 0.6655, 0.568, 0.114], ["W", 0.9955, 0.4005, 0.05], ["Se", 0.6652, 0.0674, 0.9877], ["Se", 0.6612, 0.0663, 0.1141], ["Ga", 0.7664, 0.2177, 0.4527], ["Ga", 0.9813, 0.3687, 0.5881], ["N", 0.4668, 0.7488, 0.7601], ["O", 0.8162, 0.6992, 0.2964], ["N", 0.9541, 0.2975, 0.4437], ["O", 0.3517, 0.5836, 0.515], ["Ga", 0.0129, 0.7354, 0.8817], ["Ga", 0.4334, 0.0134, 0.678], ["Ga", 0.7124, 0.7804, 0.3244], ["O", 0.3961, 0.1644, 0.8363], ["Ga", 0.4876, 0.9793, 0.3835], ["Y", 0.4654, 0.9936, 0.5092], ["N", 0.0348, 0.6127, 0.8434], ["Ga", 0.7607, 0.5143, 0.2987], ["O", 0.2012, 0.7802, 0.7516], ["O", 0.5315, 0.1728, 0.6365], ["Ga", 0.6623, 0.6456, 0.4693], ["Ga", 0.8302, 0.7791, 0.772], ["Ga", 0.0036, 0.141, 0.619], ["Ga", 0.431, 0.2215, 0.5935], ["Ga", 0.0789, 0.9846, 0.8228], ["O", 0.4627, 0.3884, 0.6248], ["Ga", 0.1727, 0.8013, 0.4314], ["O", 0.0722, 0.4386, 0.3391], ["Y", 0.2519, 0.0965, 0.3844], ["Ga", 0.3249, 0.4328, 0.4667], ["N", 0.0406, 0.6155, 0.4058], ["O", 0.5441, 0.651, 0.8671], ["Y", 0.166, 0.1367, 0.2506], ["Y", 0.6233, 0.9959, 0.2779], ["Ga", 0.3192, 0.5521, 0.7333], ["N", 0.3053, 0.0568, 0.5583], ["Ga", 0.7817, 0.0319, 0.5468], ["N", 0.1978, 0.2387, 0.4769], ["O", 0.1131, 0.9405, 0.4529], ["N", 0.6222, 0.0432, 0.4344], ["Y", 0.8608, 0.5251, 0.7524], ["Ga", 0.7098, 0.3142, 0.656], ["O", 0.7315, 0.6025, 0.7932], ["O", 0.8402, 0.7239, 0.8871], ["Ga", 0.496, 0.2199, 0.3089], ["Ga", 0.3663, 0.1391, 0.7669], ["O", 0.9175, 0.5099, 0.2893], ["O", 0.2761, 0.7901, 0.483], ["N", 0.2408, 0.896, 0.6654], ["O", 0.33, 0.8023, 0.5805], ["Ga", 0.3484, 0.989, 0.8668], ["O", 0.7049, 0.3202, 0.8046], ["Ga", 0.8503, 0.5428, 0.4213], ["O", 0.311, 0.9374, 0.3942], ["O", 0.9688, 0.1467, 0.7375], ["N", 0.4809, 0.0705, 0.7468], ["O", 0.8292, 0.1394, 0.3162], ["Ga", 0.4413, 0.6956, 0.8303], ["Ga", 0.0003, 0.3172, 0.7183], ["Ga", 0.5479, 0.4669, 0.3774], ["O", 0.8344, 0.6922, 0.443], ["O", 0.0109, 0.302, 0.6485], ["O", 0.8515, 0.9582, 0.5985], ["Ga", 0.1695, 0.195, 0.7188], ["Ga", 0.5796, 0.7481, 0.7081], ["O", 0.339, 0.257, 0.2069], ["N", 0.1545, 0.9161, 0.8694], ["Ga", 0.0693, 0.6071, 0.3308], ["O", 0.6946, 0.1742, 0.522], ["O", 0.2803, 0.6199, 0.676], ["O", 0.1314, 0.127, 0.6529], ["O", 0.4222, 0.955, 0.2383], ["O", 0.9545, 0.9929, 0.2785], ["Ga", 0.4997, 0.8361, 0.6124], ["Ga", 0.2109, 0.7243, 0.816], ["O", 0.4886, 0.5563, 0.7183], ["O", 0.7418, 0.3863, 0.4638], ["O", 0.9531, 0.7557, 0.7355], ["N", 0.5878, 0.9061, 0.5483], ["Ga", 0.4563, 0.6775, 0.3926], ["O", 0.6759, 0.4255, 0.6983], ["N", 0.8341, 0.4094, 0.6], ["O", 0.2509, 0.5715, 0.8121], ["O", 0.056, 0.8863, 0.3569], ["O", 0.3127, 0.4711, 0.2849], ["Ga", 0.8305, 0.0112, 0.7727], ["O", 0.5204, 0.5621, 0.216], ["Ga", 0.263, 0.9103, 0.274], ["N", 0.2745, 0.5032, 0.4077], ["Ga", 0.2363, 0.1026, 0.5002], ["N", 0.8948, 0.9262, 0.8201], ["O", 0.5858, 0.7401, 0.6366], ["O", 0.9908, 0.4321, 0.7648], ["Ga", 0.9393, 0.0766, 0.3369], ["Ga", 0.6739, 0.1853, 0.7596], ["O", 0.0404, 0.752, 0.5767], ["Ga", 0.2044, 0.8886, 0.595], ["N", 0.6214, 0.8039, 0.2682], ["Ga", 0.5331, 0.3263, 0.4743], ["O", 0.3082, 0.0852, 0.3004], ["O", 0.085, 0.2861, 0.2405], ["Ga", 0.9445, 0.8656, 0.413], ["Ga", 0.9237, 0.6075, 0.6155], ["Ga", 0.059, 0.4594, 0.8307], ["N", 0.6093, 0.3702, 0.2674], ["O", 0.6863, 0.0399, 0.7871], ["N", 0.028, 0.3201, 0.8742], ["O", 0.0785, 0.5125, 0.5462], ["N", 0.9541, 0.2017, 0.5575], ["Ga", 0.6611, 0.5877, 0.8582], ["O", 0.7565, 0.8537, 0.7282], ["Ga", 0.4769, 0.6278, 0.2802], ["O", 0.7228, 0.481, 0.3692], ["O", 0.1163, 0.9054, 0.2414], ["Ga", 0.9842, 0.8499, 0.2901], ["O", 0.6128, 0.4282, 0.8887], ["O", 0.5497, 0.102, 0.3298], ["Ga", 0.7454, 0.7747, 0.6009], ["O", 0.3738, 0.268, 0.7237], ["O", 0.2081, 0.7474, 0.302], ["Ga", 0.217, 0.3988, 0.3433], ["N", 0.5672, 0.3459, 0.5449], ["N", 0.5506, 0.6155, 0.3474], ["N", 0.5864, 0.7555, 0.4476], ["Ga", 0.0815, 0.4623, 0.4159], ["Ga", 0.73, 0.3421, 0.5416], ["N", 0.173, 0.0481, 0.7602], ["Ga", 0.1285, 0.888, 0.7228], ["O", 0.4362, 0.2885, 0.362], ["O", 0.1331, 0.2033, 0.3434], ["N", 0.514, 0.4687, 0.4497], ["Ga", 0.0152, 0.2061, 0.4881], ["Ga", 0.4956, 0.3912, 0.2248], ["Ga", 0.5106, 0.4196, 0.6946], ["Ga", 0.7139, 0.9393, 0.4306], ["Ga", 0.6001, 0.5084, 0.5802], ["O", 0.7882, 0.2615, 0.7052], ["O", 0.7651, 0.6247, 0.6188], ["O", 0.1908, 0.368, 0.7325], ["O", 0.483, 0.8291, 0.3567], ["Ga", 0.5284, 0.7343, 0.5173], ["N", 0.3867, 0.8529, 0.8414], ["Ga", 0.1872, 0.7045, 0.6855], ["O", 0.5318, 0.9302, 0.6698], ["N", 0.6436, 0.6656, 0.5412], ["O", 0.0003, 0.5941, 0.6758], ["O", 0.8513, 0.0187, 0.4815], ["N", 0.8279, 0.919, 0.379], ["Y", 0.9228, 0.3171, 0.2711], ["Ga", 0.5793, 0.2794, 0.8552], ["O", 0.7354, 0.1868, 0.2285], ["Ga", 0.2381, 0.6563, 0.5343], ["Ga", 0.4866, 0.9178, 0.7769], ["O", 0.4028, 0.1504, 0.4603], ["O", 0.5365, 0.1161, 0.8937], ["H", 0.6824, 0.2204, 0.2121], ["H", 0.1732, 0.3698, 0.243], ["H", 0.6105, 0.6389, 0.2107], ["H", 0.4015, 0.9241, 0.2033], ["H", 0.593, 0.0758, 0.8905], ["H", 0.8525, 0.8103, 0.8713], ["H", 0.9363, 0.2355, 0.8704], ["H", 0.0991, 0.2921, 0.8702]]}, "definitions": "The barrier for holes is the channel's valence edge less the insulator's, and that for electrons is the insulator's conduction edge less the channel's. By our own rule, the glass's valence edge passes over one filled level for every 20 anions, which in oxides usually puts it 0.2 to 0.7 eV under the highest, and with nitrogen can put it further. Its conduction edge passes over up to as many empty levels that are spread over fewer than ten atoms.", "run_times": ["r²SCAN and HSE06 on the channel in our DFT code, 2 runs (3 to 12 atoms): 24 to 45 s each on 16 vCPUs (AMD EPYC, Intel Xeon).", "melt, quench and vibrations of the glass with PET-MAD, 6 runs (122 atoms): 3,070 to 3,179 s each on 4 vCPUs (AMD EPYC).", "r²SCAN relaxation of the glass in our DFT code, 6 runs (122 atoms): 393 to 597 s each on 16 vCPUs (AMD EPYC).", "levels of the glass in our DFT code, once with HSE06 and twice with dielectric-dependent PBE0, 6 runs (122 atoms): 424 to 635 s each on 16 vCPUs (AMD EPYC).", "melt and quench of the film with PET-MAD, 16 runs (159 atoms): 1,515 to 3,329 s each on 4 vCPUs (AMD EPYC, Intel Xeon).", "relaxation of the sheet on the film with PET-MAD and D3, 16 runs (195 atoms): 482 to 819 s each on 4 vCPUs (AMD EPYC, Intel Xeon).", "r²SCAN+rVV10 relaxation of the stack in our DFT code, 16 runs (195 atoms): 88 to 171 s each on 16 vCPUs (AMD EPYC, Intel Xeon)."]}